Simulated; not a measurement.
{"formula": "C22H30N12O8Zn", "space_group": "P-1", "property": "electric field gradients and quadrupole couplings", "method": {"name": "r²SCAN+rVV10", "program": "dft", "known_error": "In our tests on 74 crystals, 83 quadrupole couplings of various elements lay typically 10% from the measured ones, and within 25% four times in five, though small ones can be far off."}, "notes": ["The gradients are for atoms at rest. Vzz is the tensor's principal value of largest size. A coupling is the size of eQVzz/h, for the isotope's tabulated quadrupole moment Q (Stone, IAEA, INDC(NDS)-0833, 2021). A site's number counts its element's sites in the structure's order.", "Our tests had no ²H, and no ¹⁴N in a molecule. Where water or a CH₃, NH₃ or NH₄ group turns, a measured coupling is an average, and can be far smaller.", "The remaining notes are on the crystal's structure and ground state.", "In a crystal of molecules, the gap in r²SCAN+rVV10 was typically 35 to 45% narrower than by G₀W₀ in our tests."], "caution": "Some of these results are doubtful; see the notes after them.", "values": {"sites": {"Zn": {"Vzz_1e21_V_per_m2": -5.76, "asymmetry": 0.74, "isotope": "67Zn", "quadrupole_coupling_size_MHz": 17.0, "highest_NQR_line_MHz": 4.69}, "C1": {"Vzz_1e21_V_per_m2": 3.85, "asymmetry": 0.11}, "C2": {"Vzz_1e21_V_per_m2": 3.08, "asymmetry": 0.8}, "C3": {"Vzz_1e21_V_per_m2": 2.88, "asymmetry": 0.91}, "C4": {"Vzz_1e21_V_per_m2": 3.24, "asymmetry": 0.07}, "C5": {"Vzz_1e21_V_per_m2": 3.06, "asymmetry": 0.82}, "C6": {"Vzz_1e21_V_per_m2": 3.91, "asymmetry": 0.08}, "C7": {"Vzz_1e21_V_per_m2": 3.97, "asymmetry": 0.07}, "C8": {"Vzz_1e21_V_per_m2": 0.85, "asymmetry": 0.9}, "C9": {"Vzz_1e21_V_per_m2": -1.86, "asymmetry": 0.86}, "C10": {"Vzz_1e21_V_per_m2": 3.11, "asymmetry": 0.06}, "C11": {"Vzz_1e21_V_per_m2": -1.94, "asymmetry": 0.28}, "O1": {"Vzz_1e21_V_per_m2": -13.4, "asymmetry": 0.72, "isotope": "17O", "quadrupole_coupling_size_MHz": 8.29, "highest_NQR_line_MHz": 2.3}, "O2": {"Vzz_1e21_V_per_m2": -13.7, "asymmetry": 0.42, "isotope": "17O", "quadrupole_coupling_size_MHz": 8.45, "highest_NQR_line_MHz": 2.45}, "O3": {"Vzz_1e21_V_per_m2": -12.3, "asymmetry": 0.7, "isotope": "17O", "quadrupole_coupling_size_MHz": 7.61, "highest_NQR_line_MHz": 2.12}, "O4": {"Vzz_1e21_V_per_m2": -13.6, "asymmetry": 0.44, "isotope": "17O", "quadrupole_coupling_size_MHz": 8.41, "highest_NQR_line_MHz": 2.43}, "N1": {"Vzz_1e21_V_per_m2": -6.93, "asymmetry": 0.19, "Vzz_axis": "at 59° to its shortest bond (to C)", "isotope": "14N", "quadrupole_coupling_size_MHz": 3.42, "highest_NQR_line_MHz": 2.73}, "N2": {"Vzz_1e21_V_per_m2": -7.57, "asymmetry": 0.13, "Vzz_axis": "at 88° to its shortest bond (to C)", "isotope": "14N", "quadrupole_coupling_size_MHz": 3.74, "highest_NQR_line_MHz": 2.92}, "N3": {"Vzz_1e21_V_per_m2": -6.95, "asymmetry": 0.88, "Vzz_axis": "at 41° to its shortest bond (to C)", "isotope": "14N", "quadrupole_coupling_size_MHz": 3.44, "highest_NQR_line_MHz": 3.33}, "N4": {"Vzz_1e21_V_per_m2": -7.92, "asymmetry": 0.45, "Vzz_axis": "at 64° to its shortest bond (to N)", "isotope": "14N", "quadrupole_coupling_size_MHz": 3.91, "highest_NQR_line_MHz": 3.38}, "N5": {"Vzz_1e21_V_per_m2": -8.0, "asymmetry": 0.79, "Vzz_axis": "at 54° to its shortest bond (to N)", "isotope": "14N", "quadrupole_coupling_size_MHz": 3.95, "highest_NQR_line_MHz": 3.75}, "N6": {"Vzz_1e21_V_per_m2": -8.39, "asymmetry": 0.08, "Vzz_axis": "at 89° to its shortest bond (to C)", "isotope": "14N", "quadrupole_coupling_size_MHz": 4.15, "highest_NQR_line_MHz": 3.19}, "H1": {"Vzz_1e21_V_per_m2": 3.58, "asymmetry": 0.11, "isotope": "2H", "quadrupole_coupling_size_MHz": 0.247, "highest_NQR_line_MHz": 0.193}, "H2": {"Vzz_1e21_V_per_m2": 2.82, "asymmetry": 0.07, "isotope": "2H", "quadrupole_coupling_size_MHz": 0.195, "highest_NQR_line_MHz": 0.149}, "H3": {"Vzz_1e21_V_per_m2": 2.74, "asymmetry": 0.08, "isotope": "2H", "quadrupole_coupling_size_MHz": 0.189, "highest_NQR_line_MHz": 0.146}, "H4": {"Vzz_1e21_V_per_m2": 2.81, "asymmetry": 0.08, "isotope": "2H", "quadrupole_coupling_size_MHz": 0.194, "highest_NQR_line_MHz": 0.149}, "H5": {"Vzz_1e21_V_per_m2": 2.75, "asymmetry": 0.09, "isotope": "2H", "quadrupole_coupling_size_MHz": 0.19, "highest_NQR_line_MHz": 0.146}, "H6": {"Vzz_1e21_V_per_m2": 2.93, "asymmetry": 0.17, "isotope": "2H", "quadrupole_coupling_size_MHz": 0.202, "highest_NQR_line_MHz": 0.16}, "H7": {"Vzz_1e21_V_per_m2": 2.89, "asymmetry": 0.06, "isotope": "2H", "quadrupole_coupling_size_MHz": 0.2, "highest_NQR_line_MHz": 0.153}, "H8": {"Vzz_1e21_V_per_m2": 2.74, "asymmetry": 0.07, "isotope": "2H", "quadrupole_coupling_size_MHz": 0.189, "highest_NQR_line_MHz": 0.145}, "H9": {"Vzz_1e21_V_per_m2": 3.11, "asymmetry": 0.13, "isotope": "2H", "quadrupole_coupling_size_MHz": 0.215, "highest_NQR_line_MHz": 0.168}, "H10": {"Vzz_1e21_V_per_m2": 2.88, "asymmetry": 0.15, "isotope": "2H", "quadrupole_coupling_size_MHz": 0.199, "highest_NQR_line_MHz": 0.157}, "H11": {"Vzz_1e21_V_per_m2": 2.76, "asymmetry": 0.08, "isotope": "2H", "quadrupole_coupling_size_MHz": 0.191, "highest_NQR_line_MHz": 0.147}, "H12": {"Vzz_1e21_V_per_m2": 2.77, "asymmetry": 0.08, "isotope": "2H", "quadrupole_coupling_size_MHz": 0.191, "highest_NQR_line_MHz": 0.147}, "H13": {"Vzz_1e21_V_per_m2": 2.83, "asymmetry": 0.06, "isotope": "2H", "quadrupole_coupling_size_MHz": 0.196, "highest_NQR_line_MHz": 0.15}, "H14": {"Vzz_1e21_V_per_m2": 2.86, "asymmetry": 0.04, "isotope": "2H", "quadrupole_coupling_size_MHz": 0.198, "highest_NQR_line_MHz": 0.15}, "H15": {"Vzz_1e21_V_per_m2": 2.8, "asymmetry": 0.05, "isotope": "2H", "quadrupole_coupling_size_MHz": 0.193, "highest_NQR_line_MHz": 0.148}}}, "structure": {"cell": {"a": 8.295, "b": 8.636, "c": 9.464, "alpha": 79.82, "beta": 83.15, "gamma": 75.68}, "sites": [["Zn", "1a", 0, 0, 0], ["C", "2i", 0.0864, 0.3515, 0.6298], ["C", "2i", 0.1247, 0.6551, 0.9484], ["C", "2i", 0.2011, 0.2056, 0.4246], ["C", "2i", 0.2137, 0.4955, 0.9642], ["C", "2i", 0.2551, 0.7093, 0.1294], ["C", "2i", 0.3131, 0.7384, 0.4992], ["C", "2i", 0.3266, 0.4424, 0.0691], ["C", "2i", 0.3529, 0.1377, 0.3475], ["C", "2i", 0.3824, 0.307, 0.564], ["C", "2i", 0.3473, 0.5509, 0.1539], ["C", "2i", 0.4947, 0.843, 0.6228], ["O", "2i", 0.0328, 1.0008, 0.7677], ["O", "2i", 0.0601, 0.1965, 0.403], ["O", "2i", 0.2126, 0.0956, -0.0049], ["O", "2i", 0.3892, 0.3809, 0.661], ["N", "2i", 0.1447, 0.7608, 0.029], ["N", "2i", 0.2279, 0.2872, 0.5321], ["N", "2i", 0.3753, 0.9183, 0.7112], ["N", "2i", 0.3825, 0.0491, 0.2384], ["N", "2i", 0.4555, 0.9825, 0.7946], ["N", "2i", 0.4776, 0.7585, 0.5192], ["H", "2i", 0.0174, 0.0613, 0.2844], ["H", "2i", 0.0243, 0.6719, 0.4045], ["H", "2i", 0.0738, 0.4806, 0.627], ["H", "2i", 0.0338, 0.7011, 0.8689], ["H", "2i", 0.1062, 0.289, 0.739], ["H", "2i", 0.1543, 0.968, 0.7404], ["H", "2i", 0.1966, 0.4148, 0.8951], ["H", "2i", 0.2342, 0.8533, 0.4541], ["H", "2i", 0.2634, 0.0729, 0.088], ["H", "2i", 0.3081, 0.0614, 0.9246], ["H", "2i", 0.2555, 0.6941, 0.6029], ["H", "2i", 0.2697, 0.7991, 0.1906], ["H", "2i", 0.3287, 0.6507, 0.4266], ["H", "2i", 0.4, 0.3189, 0.0819], ["H", "2i", 0.4379, 0.5174, 0.2338]], "relaxed_in": "r²SCAN+rVV10", "starting_structure": "a measured one from the Crystallography Open Database"}, "ground_state": {"method": "r²SCAN+rVV10", "program": "dft", "energy_above_hull_meV_per_atom": 187, "magnetic_order": "none"}, "notes_on_the_results": {"notes": ["By Löwdin's projections, N4's p orbital along the axis of Vzz holds 1.51 electrons, and the two across it 1.13 each on average; N5's p orbital along the axis of Vzz holds 1.44 electrons, and the two across it 1.09 each on average; N6's p orbital along the axis of Vzz holds 1.56 electrons, and the two across it 1.18 each on average. These counts move charge from anions to cations, so they compare only between sites with like neighbours, and to about 0.03 electron. In our tests such counts followed large changes of a gradient, but not always those of about 10%.", "Where the asymmetry is near 1, Vzz's sign and axis say little.", "The remaining notes are on the crystal's structure and ground state.", "Its volume ends 6% smaller than in the measured structure from which it began. The calculation leaves out thermal and zero-point expansion."]}, "run_times": {"this_property": ["r²SCAN+rVV10 single point with electric field gradients (73 atoms, 64 k-points): 21 s on 16 vCPUs (AMD EPYC).", "r²SCAN+rVV10 single point (73 atoms, 64 k-points): 72 s on 16 vCPUs (Intel Xeon).", "Together these used 25 vCPU-minutes."]}}